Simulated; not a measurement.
{"formula": "Gd2SiO4(CO3)", "space_group": "P-1", "property": "band gap", "method": {"name": "HSE06, without phonons or spin–orbit coupling", "program": "dft", "known_error": "In our tests on 19 crystals other than halides to which it gave over 6 eV, HSE06 missed the measured gap, mostly an edge of absorption, by 0.65 eV on average, and was usually too narrow."}, "notes": ["HSE06's band edges were sought on its k-mesh, at points where the ground state's bands lie at or near their edges, and where its own levels pointed to a narrower gap. So a place that symmetry doesn't fix is usually taken from those bands, and is only rough.", "HSE06 with spin–orbit coupling isn't set up here for magnets.", "Coordinates of k are in the reciprocal axes of the conventional cell.", "The remaining notes are on the crystal's structure and ground state.", "r²SCAN can choose the wrong magnetic order, or give one to a crystal that really has none."], "structure": {"cell": {"a": 6.538, "b": 6.629, "c": 6.749, "alpha": 95.47, "beta": 116.58, "gamma": 92.09}, "sites": [["Gd", "2i", 0.2382, 0.3371, 0.3061], ["Gd", "2i", 0.249, 0.0878, 0.7965], ["Si", "2i", 0.2391, 0.8444, 0.2619], ["C", "2i", 0.3076, 0.591, 0.7669], ["O", "2i", 0.0129, 0.254, 0.9291], ["O", "2i", 0.1607, 0.7182, 0.7512], ["O", "2i", 0.1675, 0.0168, 0.4096], ["O", "2i", 0.236, 0.4082, 0.6646], ["O", "2i", 0.3792, 0.6736, 0.4118], ["O", "2i", 0.3814, 0.9685, 0.1592], ["O", "2i", 0.4772, 0.3555, 0.1211]], "relaxed_in": "r²SCAN", "starting_structure": "a guess, made by putting other elements into another crystal's structure, and relaxing or resizing it with learned potentials"}, "values": {"band_gap_eV": 6.77, "gap_type": "indirect", "valence_top_at": "Γ", "conduction_bottom_at": "near k = (0.33, 0.33, 0)", "least_direct_gap_eV": 6.81, "least_direct_gap_at": "Γ", "band_gap_with_spin_orbit_eV": null}, "ground_state": {"method": "r²SCAN", "program": "dft", "energy_above_hull_meV_per_atom": 0, "band_gap_eV": 4.5, "magnetic_order": "antiferromagnetic"}, "run_times": {"this_property": ["HSE06 single point with band energies (22 atoms, 3×3×3 k-mesh, bands at 7 k-points, spin-polarised): 66 s on 16 vCPUs (Intel Xeon)."]}}